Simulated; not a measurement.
{"formula": "TiRu3O8", "space_group": "Immm", "property": "dilute substitutional solute", "of": {"solute": "Co"}, "method": {"name": "r²SCAN supercell, relaxed in a fixed cell and corrected for its strain", "program": "dft", "known_error": "In pure non-magnetic metals, plain r²SCAN missed 22 measured heats of solution by 0.13 eV on average and up to 0.5, 32 changes of volume by 0.6 Å³ and up to 3.8, with transition metals' the worst, and 18 bindings with a vacancy by 0.07 eV and up to 0.2, and all three heats at saturation were 0.3 to 0.7 eV too high; no compound was checked; no magnet was checked in this functional."}, "notes": ["Those differ slightly, which adds to the error of any difference between the runs, and can by itself fail a check.", "One atom of Co took the place of one of Ti or Ru or O in an antiferromagnetic supercell of 96 atoms that repeats every 11.0 Å, and the atoms were relaxed in the fixed cell. Each of six unlike sites was calculated.", "No site between the atoms was calculated. Each relaxation kept its starting symmetry, so a lower form with less would have been missed. Zero-point motion and the entropy of vibrations are left out.", "An element's sites are numbered in the order in which the structure lists them.", "The remaining notes are on the crystal's structure and ground state.", "Without a U, r²SCAN can turn an insulating oxide or halide with moments into a metal.", "r²SCAN can give a metal moments that are too large, or that the real one lacks, and can choose the wrong order."], "caution": "Some of these results are doubtful; see the notes after them.", "structure": {"cell": {"a": 5.901, "b": 6.562, "c": 6.548}, "sites": [["Ti", "2a", 0, 0, 0], ["Ru", "2b", 0, 0.5, 0.5], ["Ru", "4f", 0.2579, 0.5, 0], ["O", "4g", 0, 0.3082, 0], ["O", "4h", 0, 0.2101, 0.5], ["O", "8m", 0.2402, 0, 0.2002]], "relaxed_in": "r²SCAN", "starting_structure": "an ordered model of a disordered alloy, made by putting other elements into a structure from the Materials Project or the Crystallography Open Database and relaxing it with the learned potential PET-OMat"}, "values": {"replaces": "Ti", "heat_of_solution_from_its_element_eV": -1.49, "chemical_potential_of_the_replaced_atom_for_that_heat_from_its_element_eV": -7.78, "heat_of_solution_at_saturation_eV": 0.22, "change_of_volume_Å3_per_solute_atom": -5.1, "solute_moment_μB": 0.1}, "ground_state": {"method": "r²SCAN", "program": "dft", "energy_above_hull_meV_per_atom": 43, "magnetic_order": "antiferromagnetic", "kind_of_order_is_decided_in_this_method": false}, "notes_on_the_results": {"notes": ["Its heat of solution on Ti is −1.49 eV, counted from ferromagnetic fcc Co (space group Fm-3m, lower in r²SCAN than its usual form), so dissolving it gives off heat. That is for the growth of the host that favours the solute most, with a chemical potential, counted from the element at 0 K, of −7.78 eV for Ti, in equilibrium with O₂ gas at 1000 K and 1 bar and solid RuO₂ from the Materials Project. It would be −1.40 eV on Ru2, −1.29 eV on Ru1, 3.98 eV on O3, 4.09 eV on O1 and 4.88 eV on O2, in the growth that favours each. So those differences aren't site preferences. In a growth in which the host is poorest in Ti, the Co prefers the site of Ti to that of Ru2 by 0.09 eV. In a growth in which the host is poorest in Ru, the Co prefers the site of Ti to that of Ru2 by 0.09 eV. In a growth in which the host is poorest in O, the Co prefers the site of Ti to that of Ru2 by 0.09 eV. At saturation the heat on Ti is 0.22 eV, with chemical potentials, counted from the elements at 0 K, of −1.72 eV for Co and −7.78 eV for Ti, in equilibrium with O₂ gas at 1000 K and 1 bar, solid RuO₂ from the Materials Project and solid Co₃O₄ from the Materials Project. The higher that is, the less dissolves. The host lies 43 meV per atom above its competing phases, which set the chemical potentials. Its own atoms' are on average that much higher, and one element's may be several times that, which would shift the heats. r²SCAN puts the magnetic metal Co too low in energy beside many of its compounds, so a heat that is counted from it may be some tenths of an eV too high, above all where the solute loses its moment.", "Relaxing moves the nearest atoms: 6 O by 0.04 Å inwards on average. By the cell's stress and the host's bulk modulus, each atom of Co would shrink the crystal by 5.1 Å³, or 48% of a mean atom's volume. For the fixed cell's strain, 0.01 eV has been taken off its energy there. The Co has a moment of 0.14 μB. A real solute's may fluctuate or be screened, which this calculation can't show, and its size and heat depend on it. The cell has a net moment of 0.43 μB, along the solute's.", "The remaining notes are on the crystal's structure and ground state.", "The magnetic order is undecided, since the lowest states are too close to rank with confidence.", "The ground state leaves out spin–orbit coupling, which is strong on Ru, and can change or remove the moments, and with them the order and any gap."]}, "run_times": {"this_property": ["Choice of a supercell: 2 s on 16 vCPUs (AMD EPYC).", "r²SCAN single point, 16 runs (spin-polarised): from 30 s (24 atoms, 768 k-points) to 5.2 min (96 atoms, 192 k-points) on 16 vCPUs (AMD EPYC), summing to 30 min.", "r²SCAN single point, 4 runs (96 atoms, 192 k-points, spin-polarised): 6.4 to 13 min each on 32 vCPUs (AMD EPYC), summing to 37 min.", "r²SCAN relaxation in a fixed cell, 12 runs (96 atoms, 16 k-points, spin-polarised): from 81 s (5 steps) to 10 min (20 steps) on 16 vCPUs (AMD EPYC), summing to 41 min.", "r²SCAN relaxation in a fixed cell (96 atoms, 16 k-points, spin-polarised, 9 steps): 41 min on 16 vCPUs (AMD EPYC).", "r²SCAN single point (96 atoms, 16 k-points, spin-polarised): 6.8 min on 16 vCPUs (AMD EPYC).", "Together these used 51 vCPU-hours.", "Its runs, timed or not, include those on the perfect crystal, but not any shared ones behind its elements' energies and its competing phases."]}}